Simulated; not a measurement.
{"formula": "ScMgNi", "space_group": "Cmcm", "property": "surface energy and work function", "of": {"face": "(0 2 1)", "termination": "Sc, with MgNi at 0.91 Å beneath it as cut"}, "method": {"name": "r²SCAN on a slab", "program": "dft", "known_error": "In our r²SCAN tests, work functions were 0.2 eV too low on average and up to 0.7 (37 faces of 16 crystals), and five elements' mean surface energies within 21% of measurement; compounds' are untested."}, "notes": ["The slab has no spin, so any moment that Ni would take up at the face is left out.", "The surface stress is rough: in our test on one face of a metal, it went from 0.8 to 1.9 N/m with the mesh and the thickness.", "The cut breaks 12.5 Sc–Mg (3.25 Å), 12.5 Sc–Ni (2.62 Å), 6.2 Mg–Mg (3.11 Å) and 3.1 Ni–Ni (2.44 Å) bonds per nm², for the two new faces together.", "The slab is bare and stoichiometric. A learned potential (PET-OMat) chose its cut and starting positions, from which r²SCAN relaxed it. A reconstruction may have been missed, and no other thickness was tried."], "structure": {"cell": {"a": 3.356, "b": 17.575, "c": 3.779}, "sites": [["Sc", "4c", 0, 0.0825, 0.25], ["Mg", "4c", 0, 0.3016, 0.25], ["Ni", "4c", 0, 0.456, 0.25]], "relaxed_in": "r²SCAN", "starting_structure": "a calculated one, made by putting other elements into a structure from the Materials Project or the Crystallography Open Database and relaxing it with the learned potential PET-OMat", "slab": {"atoms": 30, "thickness_A": 17.4, "surface_cell": {"a": 3.36, "b": 9.71, "gamma": 100.0}}}, "values": {"surface_energy_J_per_m2": 1.4, "work_function_eV": 3.41, "tensile_surface_stress_averaged_over_directions_N_per_m": 0.8, "outer_atoms_move_out_from_slab_middle_A": {"Sc": -0.18}}, "ground_state": {"method": "r²SCAN", "program": "dft", "energy_above_hull_meV_per_atom": 5, "magnetic_order": "none"}, "run_times": {"this_property": ["The learned potential PET-OMat, first guess at the structure, which DFT may not use (6 atoms): 8 s on 4 vCPUs (AMD EPYC).", "The learned potential PET-OMat, screening and relaxations of candidate slabs, 3 runs (at most 112 atoms): from 42 s (1 face) to 2.7 min (14 faces) on 16 vCPUs (AMD EPYC), summing to 4.2 min.", "r²SCAN relaxation in a fixed cell, 4 runs (cell with vacuum, 4 steps): from 11 s (12 atoms, 110 k-points) to 2.0 min (48 atoms, 33 k-points) on 16 vCPUs, summing to 4.6 min.", "r²SCAN single point, 8 runs: from 9 s (6 atoms, 2,040 k-points) to 2.2 min (48 atoms, 68 k-points, cell with vacuum) on 16 vCPUs, summing to 6.6 min.", "Together these used 4.1 vCPU-hours.", "These runs were for 4 cuts of its faces together."]}}